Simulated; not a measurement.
{"formula": "CrTe", "space_group": "P6_3/mmc", "property": "Bader charges", "method": {"name": "r²SCAN, with Bader's analysis of the density", "program": "our DFT code", "known_error": "In our tests on over 100 crystals, our DFT code's and VASP's mean charges of an element differed by 0.01 e in the median, and by about 0.3 e at most, in perchlorates, where our DFT code's match a calculation with all the electrons."}, "notes": ["A Bader charge is not an oxidation state: in a salt it's usually smaller, and in an alloy it also counts how the atoms share the space.", "Our own script averages the atoms' charges, and gives any maximum of the density on a bond between two like atoms of a non-metal or metalloid to those atoms.", "Electrons between the atoms, as in an electride, count as an atom's unless the density has a maximum there.", "The values leave out spin–orbit coupling.", "The remaining notes are on the crystal's structure and ground state.", "r²SCAN can give a metal moments that are too large, or that the real one lacks, and can choose the wrong order.", "r²SCAN's large moments on Cr made several metals' volumes over 5% too large in our tests.", "r²SCAN puts the magnetic metals Cr, Fe and Co too low in energy beside many of their compounds, so this crystal's energy above the hull may be too high."], "caution": "The crystal's structure or ground state is in some doubt; see the notes after the results.", "structure": {"cell": {"a": 4.127, "c": 6.439}, "sites": [["Cr", "2a", 0, 0, 0], ["Te", "2c", "1/3", "2/3", 0.25]], "relaxed_in": "r²SCAN", "starting_structure": "a calculated one from the Open Quantum Materials Database"}, "values": {"mean_charges_e": {"Cr": 0.91, "Te": -0.91}, "mean_basin_volumes_Å3": {"Cr": 13.7, "Te": 33.8}}, "ground_state": {"method": "r²SCAN", "program": "our DFT code", "energy_above_hull_meV_per_atom": 30, "magnetic_order": "ferromagnetic"}, "notes_on_the_results": {"notes": ["The remaining notes are on the crystal's structure and ground state.", "The Cr ions lie on a symmetry axis and, by a rough count from the net moment, may have their d level partly filled, and no run started from a Jahn–Teller distortion that alternates from ion to ion. So r²SCAN could have missed a gap that needs such a distortion, or an order of the orbitals or charges."]}, "run_times": {"this_property": ["Our DFT code, r²SCAN single point with Bader charges (4 atoms, 2,816 k-points, spin-polarised): 59 s on 4 vCPUs (AMD EPYC)."]}}